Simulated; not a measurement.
{"film": "amorphous In–Zn oxide (In:Zn = 1:5)", "defect": "one added H", "method": "Plane-wave PAW DFT in VASP 6.6.1, with the potentials In_d, Ga_d_GW, Zn, O and H, at 450 eV, in a periodic amorphous cell of about 72 metal atoms, made self-consistent at the one k-point (¼, ¼, ¼). Each run begins with a rough one in PBEsol, which in a charged cell gives a BRMIX warning, as it starts from neutral atoms. Every run is a single point at a structure that r²SCAN relaxed in our DFT code, in a cell that a learned potential had quenched. A defect's structure is a minimum from a search about one site. It needn't be the lowest there, nor its charge the stable one. The cell has one defect for about 100 O, and a uniform background cancels any charge. Its O are matched to the perfect film's by the least movement, which also names any vacant site, and a distance from the defect is from the nearest of that site and its H. r²SCAN and LAK are meta-GGAs, and HSE06 is a screened hybrid. A shift is a core electron's binding energy, as XPS sees it, less its element's mean in the perfect cell. An initial-state shift has no hole, and is that of the depth of r²SCAN's 1s level, for the metals too. A shift with the hole comes from the cost in total energy of taking an electron from one atom's O 1s, In 3d, Ga 2p or Zn 2p shell and out of the cell, while the valence electrons relax, without spin, and the atoms and the other core electrons are held. That cost less the 1s level's depth is set against its mean over eight O, or two atoms of that metal, drawn at random from the perfect cell, and the difference is added to the initial-state shift. A defect's cell is aligned with the perfect one on the levels of the half of the atoms that lie furthest from the defect. The atoms described are any hydroxyl's O, the nearest metal to any H on metal and, where electrons are trapped, the nearby metal or pair of metals whose spheres gain most s electrons in r²SCAN. Beside an H, those must also match the metals that hold the electrons in our DFT code. If that leaves no O or no metal, the most changed one is added, which is that within 4 Å whose 1s level the defect moves most, up or down. In, Ga and Zn count as bonded to O within 2.65, 2.35 and 2.5 Å, and to H within 2.45, 2.2 and 2.25, and H to O within 1.3.", "film's_making": "The film is modelled by 6 cubic, periodic and stoichiometric cells of 150 atoms, with no surface and no hydrogen of their own. A learned potential cooled each from a melt, at 30 K/ps from 1,900 to 700 K, at no pressure. Most compositions were cooled more slowly, but those like this one then tend to crystallise. 2 more of this film's cells were dropped for beginning to crystallise. r²SCAN relaxed the cells to zero pressure, though a cube keeps a shear stress of about 1 GPa, and aged them: it put a vacancy (neutral, and +2) or a proton at each O, or a hydride beside each metal atom, relaxed, undid that and relaxed again, and kept any form that was over 0.04 eV lower with no O–O or metal–metal bond. A wider search can still find lower ones. A sputtered or ALD film isn't made so, and its structure may differ.", "known_errors": "An initial-state shift can have the wrong sign beside a defect: in our first 450 or so defects, r²SCAN's hole added 0.4 to 1.0 eV at a hydroxyl, and took 0.3 to 1.0 eV from a metal with trapped electrons, 0.2 ± 0.1 from a hydride's metal and 0.1 ± 0.2 from an O beside a vacancy. Beside a charged defect that was alone, with no free carriers, the shifts would be roughly 0.2 eV higher for each positive charge and lower for each negative one, which can be 100% of them, and that isn't added. The few drawn atoms leave the zero of the shifts with a hole unsure by about 0.04 eV, or 8% of a shift of 0.5 eV. In five defects' cells, a cutoff of 600 eV or four k-points moved r²SCAN's shifts by at most 0.01 eV, or 2% of their mean size. Between gases, such shifts were within about 5% of those of PySCF with all electrons, though each metal had only two or three gases. No larger cell was tried, and no second code has repeated a film.", "lab_check": "Against hydroxyls' measured O 1s shifts in eight crystalline hydroxides and oxyhydroxides, r²SCAN's were 14% (0.16 eV) off on average, mostly too small, which passes our bar of 25%. LAK's and HSE06's were 12% off. In amorphous InGaZnO₄, ZnGa₂O₄ and ZnAl₂O₄, seven separations of O 1s from a metal's line, less the same in that metal's own oxide, were 92% (0.23 eV) off in r²SCAN, which misses that bar, though the sources themselves scatter by 0.1 to 0.3 eV. The shifts of metal–metal bonds in GaSe and InSe had the right sign and were 33% too small, but are too few for a test. No shift at a vacancy or a hydride was checked.", "series": "XPS shifts: added H atoms in amorphous In–Zn oxide (In:Zn = 1:5)", "cell": {"name": "cell 2, site 143", "atoms_with_no_defect": "In12 Zn60 O78", "side_Å": 12.24, "film's_density_g/cm³": 5.92}, "charge": "−1", "hydrogen_is": "a hydroxyl", "atoms_within_4_Å_of_the_defect_or_described_below,_by_their_numbers_in_this_cell,_xyz_in_Å": "H 150: 0.00 0.00 0.00; O 123: -0.93 0.31 0.27; O 107: 1.43 -0.53 -0.40; Zn 52: -0.39 2.27 0.38; Zn 29: 0.62 -2.25 -0.19; In 6: -2.03 -0.50 -1.38; Zn 40: -1.02 -0.03 2.38; Zn 69: 2.43 0.55 0.72; O 143: -0.34 -1.71 -1.92; Zn 68: 1.36 -0.74 -2.39; O 76: 1.65 2.32 0.78; O 97: 0.16 2.51 -1.63; O 106: -0.80 -2.73 0.96; O 141: -0.61 1.91 2.46; Zn 67: 2.05 2.23 -1.54; O 78: -1.52 0.46 -3.29; O 82: 1.84 0.97 -3.11; Zn 23: 0.00 1.67 -3.41; O 88: 2.75 0.26 2.63; O 99: 0.07 -0.97 3.75; O 87: -2.53 -1.18 2.74; O 120: -3.36 -1.94 -0.56; In 0: 1.45 2.13 3.01; In 3: 3.13 -3.12 0.65", "about_this_form": ["In r²SCAN this form's highest filled level lies over the conduction edge or within 0.3 eV of it, so in a larger cell the band may take its electrons.", "Its H is bonded as at charge +1, and metals nearby trap the two further electrons. Except in Ga-rich films with no In, such forms nearly always lie over their site's form at +1 in HSE06, even with the Fermi level at the conduction edge.", "The film doesn't go back once this defect is undone, so its changes include a lasting rearrangement."], "atoms": [{"line": "O 1s of atom 123", "is": "a hydroxyl's O", "neighbours_(and_how_many_O_each_metal_has)": "Zn at 2.04 Å (5 O), In at 2.14 Å (5 O), Zn at 2.14 Å (4 O); H at 1.017 Å", "from_the_defect_Å": 1.02, "in_the_perfect_film": "Zn at 2.01 Å (5 O), Zn at 2.04 Å (4 O), Zn at 2.09 Å (4 O), In at 2.10 Å (5 O)", "moved_from_there_Å": 0.18, "initial-state_shift_in_r²SCAN_eV": 0.64, "of_which_the_change_from_the_perfect_film_eV": 0.75, "shift_with_the_hole_eV": {"r²SCAN": 1.21, "LAK": 1.33, "HSE06": 1.21}}, {"line": "In 3d of atom 3", "is": "a metal with a share of the trapped electrons", "neighbours": "O at 2.10, 2.14, 2.17 and 2.18 Å; nearest metal Zn at 2.79 Å", "from_the_defect_Å": 4.47, "in_the_perfect_film": "O at 2.07, 2.10, 2.12, 2.13 and 2.15 Å; nearest metal Zn at 3.04 Å", "moved_from_there_Å": 0.19, "s_electrons_gained_in_r²SCAN": 0.1, "initial-state_shift_in_r²SCAN_eV": 0.12, "of_which_the_change_from_the_perfect_film_eV": 0.28, "shift_with_the_hole_eV": {"r²SCAN": -0.8, "LAK": -0.86, "HSE06": -1.01}}, {"line": "Zn 2p of atom 29", "is": "a metal with a share of the trapped electrons", "neighbours": "O at 1.89, 1.92 and 2.05 Å; nearest metal Zn at 2.77 Å", "from_the_defect_Å": 2.34, "in_the_perfect_film": "O at 1.89, 1.90, 2.00 and 2.04 Å; nearest metal In at 2.87 Å", "moved_from_there_Å": 0.83, "s_electrons_gained_in_r²SCAN": 0.05, "initial-state_shift_in_r²SCAN_eV": 0.61, "of_which_the_change_from_the_perfect_film_eV": 0.88, "shift_with_the_hole_eV": {"r²SCAN": -0.41, "LAK": -0.59, "HSE06": -0.62}}], "other_atoms_within_4_Å": {"columns": "the atom (and its neighbours), its distance from the defect in Å, its initial-state shift in r²SCAN, and the change in that from the perfect film, in eV", "rows": ["O 107 (Zn3, was InZn3) 1.58 -0.30 -0.21", "Zn 52 (5 O) 2.34 -0.45 0.14", "In 6 (5 O) 2.50 0.14 0.00", "Zn 40 (4 O) 2.59 -0.12 0.07", "Zn 69 (4 O) 2.59 -0.12 -0.33", "O 143 (InZn3) 2.60 0.02 -0.09", "Zn 68 (4 O) 2.85 0.29 -0.26", "O 76 (InZn4) 2.95 -0.10 -0.17", "O 97 (Zn4) 3.00 -0.57 -0.01", "O 106 (Zn4) 3.00 -0.38 0.02", "O 141 (InZn3) 3.18 -0.21 0.04", "Zn 67 (4 O) 3.39 0.30 -0.02", "O 78 (InZn3) 3.65 0.06 -0.02", "O 82 (Zn4) 3.74 -0.01 -0.02", "Zn 23 (4 O) 3.79 -0.32 -0.05", "O 88 (In2Zn2) 3.82 0.16 0.09", "O 99 (Zn4) 3.88 -0.64 -0.11", "O 87 (InZn3) 3.91 -0.34 0.05", "O 120 (In3Zn) 3.91 -0.02 -0.02", "In 0 (6 O) 3.96 0.07 0.00"]}, "initial-state_shifts_in_r²SCAN_of_the_cell's_77_O_other_than_a_hydroxyl's": {"mean_change_from_the_perfect_film_of_the_12_within_4_Å_eV": -0.04, "greatest_eV": {"here": 0.77, "at_the_same_sites_in_the_perfect_film": 0.79}, "number_over_+0.8_eV": {"here": 0, "at_the_same_sites_in_the_perfect_film": 0}}, "rough_addition_to_the_shifts_beside_the_defect_if_it_were_alone,_with_no_background_or_free_carriers,_as_a_point_charge_in_the_film's_calculated_static_permittivity_eV": -0.23, "mean_seconds_for_one_hole_on_16_vCPUs,_with_the_last_two_starting_from_r²SCAN's_orbitals": {"the start in PBEsol": 143, "r²SCAN": 249, "LAK": 343, "HSE06": 1734}, "run_times": ["r²SCAN ground state, with core levels and field gradients, in VASP, 2 runs (150 to 151 atoms): 463 to 633 s each on 16 vCPUs (AMD EPYC, Intel Xeon).", "single points with a core hole in r²SCAN, then LAK, then HSE06, in VASP, 3 runs (151 atoms): 2,071 to 2,942 s each on 16 vCPUs (AMD EPYC, Intel Xeon).", "LAK ground state, with core levels and field gradients, in VASP (151 atoms): 338 s on 16 vCPUs (Intel Xeon).", "HSE06 ground state, with core levels and field gradients, in VASP (151 atoms): 1,818 s on 16 vCPUs (Intel Xeon)."]}